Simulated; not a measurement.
{"formula": "PbY2O2", "space_group": "I4/mmm", "property": "relaxed structure and formation energy", "method": {"name": "r²SCAN", "program": "our DFT code", "known_error": "On oxides and halides in our tests, it missed measured formation enthalpies by 0.07 eV per atom and volumes by 1% on average. Its competing phases and elements may have used any of our builds. Put on one zero, their energies agreed within 0.13 meV per atom in nine of ten, but about one magnetic run in fifty ended in another state."}, "notes": ["A learned potential took the relaxation's first steps, and DFT finished it. No distortion of lower symmetry was looked for, except any that an order of spins or orbitals brings, so the crystal may be unstable against one.", "The hull is built from a list of measured and predicted phases of these elements, in the same method. Most of those were relaxed by a learned potential and then loosely by DFT, which in a few left the potential's cell as it was.", "In our tests the cohesive energies of 22 transition metals missed by 0.4 eV per atom on average, and a compound carries its elements' errors in proportion.", "Without spin–orbit coupling, which lowers free atoms of Tl, Pb, Bi and Po, the cohesive energy is too high.", "The states at the Fermi level are averaged over about 0.1 eV.", "The formation energy is relative to fcc Pb, hcp Y (ferromagnetic in r²SCAN, unlike the real metal; the moments lower that metal by about 40 meV per Y atom) and O₂ molecules.", "Our list of phases has no other structure of this formula, so none was compared."], "structure": {"cell": {"a": 3.822, "c": 14.132}, "sites": [["Pb", "2a", 0, 0, 0], ["Y", "4e", 0, 0, 0.329], ["O", "4d", 0, 0.5, 0.25]], "relaxed_in": "r²SCAN", "before_relaxation": {"source": "a calculated one, made by putting other elements into a structure from the Materials Project or the Crystallography Open Database and relaxing it with the learned potential PET-OMat", "space_group": "I4/mmm", "cell": {"a": 3.84, "c": 14.278}, "sites": [["Pb", "2a", 0, 0, 0], ["Y", "4e", 0, 0, 0.3283], ["O", "4d", 0, 0.5, 0.25]]}}, "values": {"formation_energy_eV_per_atom": -2.803, "energy_above_hull_meV_per_atom": 0, "cohesive_energy_eV_per_atom": 6.15, "band_gap_eV": 0.0, "states_at_fermi_level_per_eV_per_atom": 0.24, "unenhanced_sommerfeld_coefficient_mJ_per_K2_per_mol_of_atoms": 0.56, "density_g_per_cm3": 6.71, "volume_Å3_per_atom": 20.64, "magnetic_order": "none", "formation_energy_with_spin_orbit_eV_per_atom": -2.82, "band_gap_with_spin_orbit_eV": 0.0, "states_at_fermi_level_with_spin_orbit_per_eV_per_atom": 0.29, "dimensions_of_bonding": 3, "is_polar": false, "nearest_neighbours_Å": {"Y–O": 2.21, "Pb–Y": 3.63}, "neighbours": {"Pb": "8 Y at 3.63 Å", "Y": "4 O at 2.21 Å, 4 Y at 3.50 Å and 4 Pb at 3.63 Å", "O": "4 Y at 2.21 Å"}, "shortest_distances_of_other_pairs_Å": {"Pb–Pb": 3.82}, "lowest_mixture_of_other_formulas": [{"formula": "Y2O3", "space_group": "Ia-3", "share_of_atoms": 0.667, "formation_energy_eV_per_atom": -3.871, "structure_is_from": "the Materials Project"}, {"formula": "YPb2", "space_group": "Cmcm", "share_of_atoms": 0.233, "formation_energy_eV_per_atom": -0.511, "structure_is_from": "the Materials Project"}, {"formula": "Y5Pb4", "space_group": "Pnma", "share_of_atoms": 0.1, "formation_energy_eV_per_atom": -0.76, "structure_is_from": "the Materials Project"}], "energy_above_that_mixture_meV_per_atom": -27}, "notes_on_the_results": {"notes": ["The values with spin–orbit coupling rest on a further run, with no atom moved. All the others leave it out. In our tests on six compounds, our DFT code and VASP differed by 0.01 eV per atom on average in the coupling's effect on the formation energy. The coupling's change in the states at the Fermi level is only rough, above all near a band's edge, since its tetrahedra aren't corrected for the bands' curvature.", "Through its 4 O, Y shares edges with 4 Y, and corners with 4 Y (Y–O–Y 119°). That count leaves out Pb.", "The relaxed crystal is itself among the listed phases, one from OQMD.", "No lower state came from starting with parallel spins."]}, "run_times": {"relaxation_and_ground_state": ["The learned potential PET-MAD, first guess at the structure, which DFT may not use (5 atoms): 14 s on 4 vCPUs (AMD EPYC).", "Our DFT code, r²SCAN single point, 5 runs (5 atoms): from 4 s (400 k-points, light settings) to 19 s (100 k-points, spin-polarised) on 4 vCPUs, summing to 52 s.", "Our DFT code, r²SCAN relaxation (5 atoms, 400 k-points, 5 steps): 7 s on 4 vCPUs (AMD EPYC).", "Our DFT code, r²SCAN single point with band energies (5 atoms, 400 k-points, bands at 184 k-points): 9 s on 4 vCPUs (Intel Xeon 6975P-C).", "Our DFT code, r²SCAN single point with density of states (5 atoms, 243 k-points, 1,944-point k-mesh for the density of states): 9 s on 4 vCPUs (AMD EPYC 9R45).", "Our DFT code, r²SCAN+SOC single point with density of states (5 atoms, 243 k-points, 1,944-point k-mesh for the density of states): 8 s on 16 vCPUs (AMD EPYC).", "Together these used 8.2 vCPU-minutes."]}}